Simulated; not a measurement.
{"subject": "A step of wet etching: the Sn–N bond of SnF₃–NHSn(OH)₃, attacked in water by water, with 3 further water molecules", "context": "The cluster is a free molecule that stands for one site of the oxidised surface of a nitride of Sn, with no lattice to hold it. A metal starts with at most four neighbours here, fewer than it has in many solids, and so may react far more easily than its film. Its levels include its uptake of water, which is taken to be fast, so they aren't like for like with a nonmetal's. It can take up only the case's own few waters, which it shares with any second metal, so it may still have too few. The etchant is met in rinses and every aqueous bath. Clusters and etchants are crossed systematically, so this needn't be a workable etch, and one step's rate isn't a film's etch rate.", "cluster_smiles": "[OH][Sn]([OH])([OH])[NH:2][Sn:1]([F])([F])[F]", "etchant_smiles": "[OH2:3]", "numbered_atoms": "1 is the centre, 2 leaves it, and 3 or an atom like it attacks. Protons on N, O, S and halogens are free to move, so the names are of the starting forms.", "total_charge": 0, "method": {"search": "A learned potential (OrbMol-v2), with a correction for the solvent that we fitted to DFT, searched at random for the complexes, intermediates and saddles, with protons passing directly or by way of the other molecules. It kept only paths on which the named etchant breaks the named bond, though a water may bind the centre too, and which leave the cluster's other bonds whole. So an attack by another of the molecules, on another bond or on a capping group may be faster. It also left out structures with a further bridge to a metal, which can be much lower. Most of that search ran on a quicker network that we taught to copy the potential, which then refined the lowest. A second search tried more of the waters on each metal, and other ways of sharing them and their protons, at the minima and saddles of the likelier paths, and a third did so again at those that then seemed to decide the barrier. DFT converged those that seemed clearly lower, and ωB97M-V chose among them. B3LYP-D4 binds each of a metal's ligands about 10 kJ/mol more weakly than ωB97M-V. That, and its liking for H₃O⁺, were then allowed for in choosing those forms, the paths and the side wells. All structures are closed shells, so no path by way of radicals, or of the solid's own electrons and holes, was searched.", "structures_and_vibrations": "B3LYP-D4 in PySCF, in a C-PCM continuum of water with SMD's radii (but at least 2 Å for metals), then converged the lowest candidates, followed each saddle downhill to both its ends by relaxations in short steps, and gave the vibrations, by differences of its forces. Its basis is def2-SVP on H to F, and def2-TZVP on heavier atoms without the main groups' f functions, with diffuse functions on N, chalcogens and halogens. Every structure, vibration and energy here is from DFT or beyond. ", "energies": "Final energies are single points by PySCF, in the def2-TZVPD basis with density fitting, in SMD's continuum of water at 25 °C, with SMD18's radii for Br and I and at least 2 Å for each metal. Elements past Kr have def2's scalar-relativistic core potentials, and there is no other relativity, no spin–orbit coupling and no counterpoise correction. The second continuum is C-PCM, with 1.2 times the van der Waals radii (1.32 Å for H, and at least 2.4 Å for metals) and no surface tensions. The values in a vacuum are on the same structures. There most ions with two or more negative charges don't bind their last electrons, which only the basis holds in. CCSD(T) is a composite estimate of its basis limit in a vacuum, with ωB97M-V's solvation energy added: Hartree–Fock in quadruple zeta, MP2's correlation extrapolated from triple and quadruple zeta (both by PySCF), and Psi4's DLPNO-CCSD(T) less its local MP2 in triple zeta, with its normal cut-offs, but for a tight one on pairs and looser ones on triples. The bases are jun-cc-pV(n+d)Z for H, B to F and Al to Cl, cc-pwCVnZ for the d block, and aug-cc-pwCVnZ less its highest diffuse shell for the heavier p block, with core potentials from Cu on. The d block's outer cores and the heavier p block's d shells are correlated, and other cores are frozen. On 14 small reactions of ours, the local approximation was 0.014 eV (0.6% of their mean size) from canonical CCSD(T) on average, and at most 0.04 eV (3%), and bound every complex a little too weakly.", "charges_and_bond_orders": "Charges, Wiberg's bond orders (both in intrinsic atomic orbitals) and frontier levels are ωB97M-V's in SMD. Atoms are numbered by their lines in that point's own structure, and angles are in degrees.", "free_energies": "A free energy adds to each method's energy the zero-point and thermal terms of a rigid rotor and harmonic oscillator, with Grimme's free-rotor entropy for soft modes, at 1 mol/L. Each state is the lowest arrangement that was found for it, with no symmetry number or entropy of conformers, so values are for one bond. Changes of conformer and of hydrogen bonds, the moves of protons away from an intermediate's centre or within the reactants' and products' complexes, and a metal's uptake of water are all taken to be fast.", "barriers_and_rates": "The barrier is the largest rise in free energy along the path, from the separate reactants, their complex, or any intermediate that is reached before that rise's top. B3LYP-D4, with estimated thermal terms, judges which minima off the path are so reached. But where such a minimum seemed deep enough to raise the barrier, and its way in lay within about 30 kJ/mol of that top, ωB97M-V at 25 °C settles it for all methods. Every method's barrier is along the path that is lowest by ωB97M-V, which needn't be its own lowest. Rates are Eyring's, with no tunnelling or recrossing. The continuum is that of pure water at 25 °C at every temperature, which is a rough stand-in for a hot or concentrated bath, and its own entropy is counted in the energy. Bringing molecules together costs a gas's entropy here, so a barrier from the separate reactants probably grows too fast with temperature, by roughly 15 kJ/mol in 100 K, and these rates give no reliable activation energy."}, "known_errors": "These calculations missed their check against measurements, in every method. On 31 measured rates of molecules in water, ωB97M-V's barriers are 13 kJ/mol (17%) off on average, which is over a hundredfold in rate. It orders 49 of 53 clearly different pairs of molecules' rates rightly, but its differences are about as far off as the measured ones are large. Against 19 etch rates of Si, Ge and their compounds, each taken as one site's barrier, it's 27 kJ/mol (30%) off, and orders only 16 of 21 clear pairs rightly, so it doesn't predict selectivities. Its 22 activation energies are 30 kJ/mol (51%) too low on average. No molecule tested an oxidation, fluoride's attack on Si, or any bond of Si or Ge but Si–O, and nothing tested HfO₂, ZrO₂, a low-k film or any III–V compound but AlN. For metals, ωB97M-V's barriers are 15 kJ/mol (29%) too low on average for eight exchanges on dissolved Al and Ga. Against nine etch rates of metals' oxides they are 44 (54%) too low, and order only 8 of 14 clear pairs rightly. In our own tests, three new searches in place of the one, with an earlier and less thorough way of following them up, moved 102 barriers by 4 kJ/mol (6%) on average, 13 of them by over 10, and by at most 26. Converging and vibrating the structures again in a triple-zeta basis on every atom moved 21 smaller cases' barriers by 1.2 kJ/mol (1.4%) on average, and by at most 4. The forces leave out the grid's response. Adding it, on a finer grid, moved 34 structures' free energies by 0.3 kJ/mol on average (0.4% of a typical barrier), and by at most 3.", "separate_reactants": {"about": "The zero of every level is the cluster alone at 1 mol/L, and the etchant together with its waters at 13.8 mol/L, which is pure water's 55.3 shared among such clusters, each in the continuum. Its metal has taken up no more water there, so the other levels include any that it then binds.", "cluster": {"centre": "Sn6", "centre's_charge": 2.15, "centre's_neighbours": [{"atoms": "Sn6–N5", "group": "NH(Sn), which leaves", "length_ang": 1.978, "bond_order": 0.9, "charge": -1.14, "hydrogen_bonds_accepted": 0}, {"atoms": "Sn6–F7", "group": "F", "length_ang": 1.948, "bond_order": 0.57, "charge": -0.62, "hydrogen_bonds_accepted": 0, "angle_from_the_leaving_atom": 121}, {"atoms": "Sn6–F8", "group": "F", "length_ang": 1.943, "bond_order": 0.58, "charge": -0.61, "hydrogen_bonds_accepted": 0, "angle_from_the_leaving_atom": 115}, {"atoms": "Sn6–F9", "group": "F", "length_ang": 1.943, "bond_order": 0.58, "charge": -0.62, "hydrogen_bonds_accepted": 0, "angle_from_the_leaving_atom": 114}], "highest_filled_eV": -10.804, "lowest_empty_eV": -0.863}, "etchant_with_its_waters": {"molecules": "4 H₂O", "highest_filled_eV": -11.552}}, "mechanism": "hydrolysis, in which the metal's uptake of water isn't counted as a step of its own", "lowest_path_found": [{"point": "the reactants' complex", "molecules": "Sn₂H₁₂NO₇F₃", "free_energy_at_25_C_kJ_per_mol": {"ωB97M-V": -180.7, "PBE0-D3(BJ)": -166.9, "r²SCAN-D4": -201.7, "LC-ωPBE-D3(BJ)": -181.0, "ωB97M-V in C-PCM": -192.4}, "energy_without_thermal_terms_by_ωB97M-V_kJ_per_mol": -252.7, "centre": "Sn6", "centre's_charge": 2.04, "centre's_neighbours": [{"atoms": "Sn6–N5", "group": "NH₂(Sn), which leaves", "length_ang": 2.204, "bond_order": 0.44, "charge": -0.95, "hydrogen_bonds_accepted": 0}, {"atoms": "Sn6–F7", "group": "F", "length_ang": 2.016, "bond_order": 0.46, "charge": -0.69, "hydrogen_bonds_accepted": 0, "angle_from_the_leaving_atom": 87}, {"atoms": "Sn6–F8", "group": "F", "length_ang": 2.011, "bond_order": 0.47, "charge": -0.68, "hydrogen_bonds_accepted": 0, "angle_from_the_leaving_atom": 176}, {"atoms": "Sn6–F9", "group": "F", "length_ang": 2.017, "bond_order": 0.46, "charge": -0.69, "hydrogen_bonds_accepted": 0, "angle_from_the_leaving_atom": 89}, {"atoms": "Sn6–O10", "group": "OH", "length_ang": 2.065, "bond_order": 0.5, "charge": -0.88, "hydrogen_bonds_accepted": 1, "angle_from_the_leaving_atom": 89}, {"atoms": "Sn6–O12", "group": "OH", "length_ang": 2.075, "bond_order": 0.48, "charge": -0.87, "hydrogen_bonds_accepted": 1, "angle_from_the_leaving_atom": 92}]}, {"point": "saddle 1", "what": "Between the two ends of its descents, Sn6–N5 breaks.", "unstable_mode_per_cm": "112i", "that_mode_mostly_changes": ["N5–Sn6"], "free_energy_at_25_C_kJ_per_mol": {"ωB97M-V": -96.6, "PBE0-D3(BJ)": -81.3, "r²SCAN-D4": -111.7, "LC-ωPBE-D3(BJ)": -89.5, "ωB97M-V in C-PCM": -106.0}, "energy_without_thermal_terms_by_ωB97M-V_kJ_per_mol": -170.2, "centre": "Sn6", "centre's_charge": 2.08, "centre's_neighbours": [{"atoms": "Sn6–N5", "group": "NH₂(Sn), which leaves", "length_ang": 3.207, "bond_order": 0.06, "charge": -0.99, "hydrogen_bonds_accepted": 1}, {"atoms": "Sn6–F7", "group": "F", "length_ang": 2.05, "bond_order": 0.4, "charge": -0.63, "hydrogen_bonds_accepted": 1, "angle_from_the_leaving_atom": 88}, {"atoms": "Sn6–F8", "group": "F", "length_ang": 1.969, "bond_order": 0.53, "charge": -0.65, "hydrogen_bonds_accepted": 0, "angle_from_the_leaving_atom": 170}, {"atoms": "Sn6–F9", "group": "F", "length_ang": 2.009, "bond_order": 0.47, "charge": -0.68, "hydrogen_bonds_accepted": 0, "angle_from_the_leaving_atom": 94}, {"atoms": "Sn6–O10", "group": "OH", "length_ang": 2.004, "bond_order": 0.62, "charge": -0.87, "hydrogen_bonds_accepted": 1, "angle_from_the_leaving_atom": 75}, {"atoms": "Sn6–O12", "group": "OH", "length_ang": 1.98, "bond_order": 0.69, "charge": -0.93, "hydrogen_bonds_accepted": 0, "angle_from_the_leaving_atom": 62}]}, {"point": "the products' complex", "molecules": "SnH₄O₃F₃⁻ + SnH₈NO₄⁺", "free_energy_at_25_C_kJ_per_mol": {"ωB97M-V": -179.5, "PBE0-D3(BJ)": -169.2, "r²SCAN-D4": -201.0, "LC-ωPBE-D3(BJ)": -181.0, "ωB97M-V in C-PCM": -191.7}, "energy_without_thermal_terms_by_ωB97M-V_kJ_per_mol": -255.0, "centre": "Sn6", "centre's_charge": 2.07, "centre's_neighbours": [{"atoms": "Sn6–N5", "group": "NH₃(Sn), which leaves", "length_ang": 6.091, "bond_order": 0, "charge": -0.78, "hydrogen_bonds_accepted": 0}, {"atoms": "Sn6–F7", "group": "F", "length_ang": 2.01, "bond_order": 0.47, "charge": -0.68, "hydrogen_bonds_accepted": 0}, {"atoms": "Sn6–F8", "group": "F", "length_ang": 2.01, "bond_order": 0.47, "charge": -0.68, "hydrogen_bonds_accepted": 0}, {"atoms": "Sn6–F9", "group": "F", "length_ang": 2.009, "bond_order": 0.47, "charge": -0.69, "hydrogen_bonds_accepted": 0}, {"atoms": "Sn6–O10", "group": "OH", "length_ang": 2.028, "bond_order": 0.57, "charge": -0.91, "hydrogen_bonds_accepted": 1}, {"atoms": "Sn6–O12", "group": "OH₂", "length_ang": 2.208, "bond_order": 0.32, "charge": -0.72, "hydrogen_bonds_accepted": 0}, {"atoms": "Sn6–O13", "group": "OH", "length_ang": 2.046, "bond_order": 0.52, "charge": -0.87, "hydrogen_bonds_accepted": 1}]}], "barrier": {"at_25_C_kJ_per_mol": {"ωB97M-V": 84.0, "PBE0-D3(BJ)": 85.6, "r²SCAN-D4": 90.0, "LC-ωPBE-D3(BJ)": 91.5, "ωB97M-V in C-PCM": 86.4}, "range_over_the_methods_kJ_per_mol": 7.5, "that_range_as_percent_of_ωB97M-V's_barrier": 9, "by_ωB97M-V_it_runs": "from the reactants' complex to saddle 1", "its_parts_by_ωB97M-V_kJ_per_mol": {"energy_in_a_vacuum": 55.9, "the_continuum": 26.6, "zero_point_energy": 2.4, "thermal_enthalpy": 0.3, "minus_T_times_entropy": -1.2}, "the_same_rise_by_the_structures'_B3LYP-D4_kJ_per_mol": 89.1}, "rates": [{"celsius": 25, "barrier_by_ωB97M-V_kJ_per_mol": 84.0, "log10_of_the_rate_per_second_in_pure_water": {"ωB97M-V": -1.9, "PBE0-D3(BJ)": -2.2, "r²SCAN-D4": -3.0, "LC-ωPBE-D3(BJ)": -3.2, "ωB97M-V in C-PCM": -2.3}}, {"celsius": 80, "barrier_by_ωB97M-V_kJ_per_mol": 84.1, "log10_of_the_rate_per_second_in_pure_water": {"ωB97M-V": 0.4, "PBE0-D3(BJ)": 0.2, "r²SCAN-D4": -0.5, "LC-ωPBE-D3(BJ)": -0.7, "ωB97M-V in C-PCM": 0.1}}, {"celsius": 160, "barrier_by_ωB97M-V_kJ_per_mol": 84.2, "log10_of_the_rate_per_second_in_pure_water": {"ωB97M-V": 2.8, "PBE0-D3(BJ)": 2.6, "r²SCAN-D4": 2.1, "LC-ωPBE-D3(BJ)": 1.9, "ωB97M-V in C-PCM": 2.5}}], "net_reaction": {"about": "That bond's reaction with the neutral reagent, between separate molecules in the continuum with no explicit water, each at 1 mol/L but for water, which is pure. Against eight measured equilibria, ωB97M-V's net reactions are 28 kJ/mol (109%) too favourable for the four in which HF replaces a borate's OH, and 6 (47%) off on average for the rest.", "smiles": "O + [OH][Sn]([OH])([OH])[NH][Sn]([F])([F])[F] >> [NH2][Sn]([OH])([OH])[OH] + [OH][Sn]([F])([F])[F]", "free_energy_at_25_C_kJ_per_mol": {"ωB97M-V": -7.0, "PBE0-D3(BJ)": -6.3, "r²SCAN-D4": -12.0, "LC-ωPBE-D3(BJ)": -3.6, "CCSD(T)": -4.6, "ωB97M-V in C-PCM": -8.9}, "energy_without_thermal_terms_by_ωB97M-V_kJ_per_mol": 14.8}, "other_saddles_or_held_points": {"about": "These are the structures' own B3LYP-D4 energies, with no thermal terms, above the reactants' complex. None is on the paths above.", "list": [{"between": ["the products' complex", "a side reaction's product"], "is_a_saddle": false, "energy_kJ_per_mol": 86.3, "changing_bonds_ang": ["N–Sn 3.70"]}]}, "starts_in_the_search": 12415, "series": ["MF₃–NHM(OH)₃, in which what changes is the element M", "SnF₃–NHSn(OH)₃ with each etchant"], "structures_ang": {"the separate cluster": ["O 1.483 -2.044 1.238", "Sn 0.034 -0.720 0.980", "O -0.537 -0.207 2.809", "O -1.478 -1.328 -0.150", "N 0.792 0.817 -0.112", "Sn 0.210 1.425 -1.902", "F 0.390 0.282 -3.469", "F 1.083 3.043 -2.533", "F -1.678 1.873 -1.998", "H 1.307 -2.628 1.995", "H -1.299 0.397 2.785", "H -2.107 -1.884 0.339", "H 1.798 0.973 0.018"], "the reactants' complex": ["O 2.470 -1.583 0.454", "Sn 1.117 -0.144 0.852", "O 1.531 1.087 -0.857", "O 2.202 1.052 2.050", "N -0.372 -1.196 -0.272", "Sn -1.789 -0.300 -1.703", "F -3.171 -1.554 -0.939", "F -3.155 0.408 -2.997", "F -1.271 -1.725 -3.034", "O -2.284 1.118 -0.285", "O -0.518 1.134 1.475", "O -0.333 0.962 -2.472", "O 0.372 -1.332 2.620", "H 3.344 -1.353 0.808", "H 1.753 2.008 -0.638", "H 3.127 0.759 2.083", "H 0.131 -1.924 -0.794", "H -2.436 1.990 -0.682", "H 0.761 1.090 -1.600", "H -1.289 1.216 0.759", "H -0.249 2.029 1.740", "H -0.027 0.680 -3.348", "H -0.008 -0.799 3.341", "H 1.038 -1.912 3.032", "H -0.946 -1.709 0.407"], "saddle 1": ["O -0.086 2.066 0.200", "Sn 0.850 0.508 -1.049", "O 0.277 1.526 -2.687", "O -1.179 -0.372 -1.342", "N 1.016 -0.789 0.531", "Sn -1.483 -0.657 2.536", "F -1.923 1.186 1.753", "F -2.854 -0.326 3.909", "F -1.245 -2.539 3.197", "O -2.248 -1.352 0.819", "O 1.500 -1.115 -2.523", "O 0.270 -0.021 3.200", "O 2.704 1.295 -0.828", "H -0.430 2.816 -0.315", "H 0.988 2.119 -2.979", "H -1.815 0.210 -1.789", "H 2.011 -0.951 0.711", "H -0.828 1.762 0.802", "H -2.222 -2.324 0.800", "H 1.752 -0.777 -3.400", "H 2.237 -1.678 -2.227", "H 0.829 -0.122 2.395", "H 2.893 1.987 -1.481", "H -1.636 -0.748 -0.520", "H 0.621 -1.702 0.287"], "the products' complex": ["O -3.030 0.090 -2.119", "Sn -1.290 -0.355 -1.276", "O -1.136 -1.341 0.472", "O -1.627 1.427 -0.087", "N -1.087 -2.311 -2.302", "Sn 1.913 1.071 1.780", "F 3.776 0.319 1.734", "F 1.773 0.492 3.700", "F 2.629 2.859 2.353", "O 1.930 1.507 -0.200", "O 0.418 0.265 -2.036", "O 1.318 -1.000 1.304", "O -0.040 1.682 1.825", "H -3.275 -0.534 -2.823", "H -1.710 -0.962 1.160", "H -1.663 2.261 -0.584", "H -1.886 -2.927 -2.116", "H 2.836 1.499 -0.548", "H -0.243 -2.797 -1.977", "H 0.958 0.746 -1.346", "H -0.954 1.553 0.711", "H 0.354 -1.152 1.032", "H 1.521 -1.644 2.003", "H -0.478 1.459 2.661", "H -1.008 -2.205 -3.319"]}, "run_times": ["search by a learned potential (OrbMol-v2) plus a model of solvation (25 atoms): 779 s on 32 vCPUs (AMD EPYC).", "convergence of saddles, with the descents to their ends, by B3LYP-D4 in C-PCM water, in PySCF, 2 runs (25 atoms): 577 to 1,212 s each on 16 vCPUs (AMD EPYC, Intel Xeon).", "relaxation of the lowest candidates by B3LYP-D4 in C-PCM water, in PySCF, 3 runs (25 atoms): 483 to 536 s each on 16 vCPUs (AMD EPYC, Intel Xeon).", "search by a learned potential (OrbMol-v2) plus a model of solvation, 5 runs (12 to 25 atoms): 133 to 778 s each on 16 vCPUs (AMD EPYC).", "vibrations by B3LYP-D4 in C-PCM water, in PySCF, 4 runs (25 atoms): 485 to 696 s each on 32 vCPUs (AMD EPYC).", "def2-TZVPD single points in PySCF, in four functionals in SMD water, and in ωB97M-V also in C-PCM and a vacuum, 5 runs (25 atoms): 693 to 769 s each on 8 vCPUs (AMD EPYC, Intel Xeon).", "relaxation of the lowest candidates by B3LYP-D4 in C-PCM water, in PySCF (13 atoms): 310 s on 8 vCPUs (AMD EPYC).", "vibrations by B3LYP-D4 in C-PCM water, in PySCF (13 atoms): 198 s on 16 vCPUs (Intel Xeon).", "relaxation of the lowest candidates by B3LYP-D4 in C-PCM water, in PySCF, 4 runs (3 to 12 atoms): 17 to 133 s each on 4 vCPUs (AMD EPYC).", "vibrations by B3LYP-D4 in C-PCM water, in PySCF, 4 runs (3 to 12 atoms): 7 to 235 s each on 4 vCPUs (AMD EPYC, Intel Xeon).", "search by a learned potential (OrbMol-v2) plus a model of solvation, 3 runs (3 to 10 atoms): 10 to 267 s each on 4 vCPUs (AMD EPYC).", "def2-TZVPD single points in PySCF, in four functionals in SMD water, and in ωB97M-V also in C-PCM and a vacuum, 5 runs (3 to 13 atoms): 18 to 374 s each on 4 vCPUs (AMD EPYC, Intel Xeon)."]}